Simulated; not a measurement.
{"formula": "BiMn7O12", "space_group": "Cm", "property": "plasma frequency and Fermi velocity", "method": {"name": "r²SCAN+U (U = 1.7 eV on Mn)", "program": "The DFT code and BoltzTraP2 26.3.1", "known_error": "In our tests on 28 metals, its plasma frequencies missed the measured ones by 13% in the median and were mostly too high, most of all in the magnets Fe and FeSn, at 1.7 and 2.6 times the measured."}, "notes": ["BoltzTraP2 interpolated the bands from 282 irreducible k-points. The sums over the Fermi surface are at 300 K, without spin–orbit coupling. The plasma frequency is Drude's, unscreened. All electrons are taken to have one mean free path λ, which isn't calculated. Correlations that make electrons heavier are left out.", "These figures depend on the U, and this method can leave a real Mott insulator metallic.", "These are the figures of the magnetic order that is given, and can change much with that order.", "The remaining notes are on the crystal's structure and ground state.", "r²SCAN+U can choose the wrong magnetic order, or give one to a crystal that really has none."], "caution": "The crystal's structure or ground state is in some doubt; see the notes after the results.", "structure": {"cell": {"a": 10.579, "b": 7.436, "c": 7.509, "beta": 134.6}, "sites": [["Bi", "2a", -0.0001, 0, -0.0006], ["Mn", "2a", 0.0282, 0, 0.5034], ["Mn", "2a", 0.5295, 0, 0.0098], ["Mn", "2a", 0.5355, 0, 0.5174], ["Mn", "4b", 0.2769, 0.2421, 0.0112], ["Mn", "4b", 0.2831, 0.2492, 0.508], ["O", "2a", 0.201, 0, 0.8634], ["O", "2a", 0.2066, 0, 0.4933], ["O", "2a", 0.8466, 0, 0.5055], ["O", "2a", 0.8584, 0, 0.136], ["O", "4b", 0.0188, 0.3085, 0.1734], ["O", "4b", 0.0404, 0.3113, 0.8451], ["O", "4b", 0.2288, 0.3269, 0.6998], ["O", "4b", 0.3525, 0.1796, 0.3385]], "relaxed_in": "r²SCAN+U (U = 1.7 eV on Mn)", "starting_structure": "a calculated one from the Materials Project"}, "values": {"plasma_frequency_eV": 1.68, "rms_fermi_velocity_1e5_m_per_s": 2.97, "resistivity_times_mean_free_path_1e-16_ohm_m2": 56.6, "lowest_plasma_frequency_eV": 1.43, "highest_plasma_frequency_eV": 1.86, "resistivity_times_mean_free_path_along_best_axis_1e-16_ohm_m2": 46.6, "resistivity_times_mean_free_path_along_worst_axis_1e-16_ohm_m2": 74.4, "spin_polarisation_of_current_percent": 100}, "ground_state": {"method": "r²SCAN+U", "program": "dft", "energy_above_hull_meV_per_atom": 32, "magnetic_order": "ferromagnetic", "kind_of_order_is_decided_in_this_method": false}, "notes_on_the_results": {"notes": ["The plasma frequency is 1.86 eV along b, 1.72 at 18° from c and 1.43 at 18° from the normal to the bc plane, with a root mean square of 1.68.", "The resistivity times λ is 46.6 × 10⁻¹⁶ Ω m² along b, 55.3 at 19° from c and 74.4 at 19° from the normal to the bc plane, with a harmonic mean of 56.6.", "The mean plasma frequency is 1.68 eV for the majority spin and 0.00 eV for the minority spin, which add in squares. In these sums the two spins have 0.13 and 0.00 states per eV and atom. With one relaxation time, the current's spin polarisation is 100%, in favour of the majority spin.", "The remaining notes are on the crystal's structure and ground state.", "The crystal comes out as a metal with its U, which suits insulators: a U favours moments, and an order of charges or orbitals that would open a gap can be missed."]}, "run_times": {"this_property": ["r²SCAN+U single point with band energies, 3 runs (20 atoms, 448 k-points, spin-polarised): from 71 s (bands at 100 k-points) to 2.1 min (bands at 320 k-points) on 16 vCPUs (AMD EPYC), summing to 5.3 min.", "BoltzTraP2, band interpolation and Boltzmann transport, 2 runs (20 atoms, 6 bands): 3 s (100 irreducible k-points) and 3 s (282 irreducible k-points) on 4 vCPUs (AMD EPYC).", "Together these used 86 vCPU-minutes."]}}